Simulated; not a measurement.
{"material": "amorphous SiO₂/largely crystalline HfO₂ with an oxide layer of 75% Pb and 25% V", "family": "dipole layers between amorphous silica and largely crystalline hafnia", "design": {"dopant": "Pb", "codopant": "V", "share": 25}, "added_cations_1e14_per_cm2": {"Pb": 5.44, "V": 1.81}, "method": "Learned potentials made this structure. NEP89 quenched the two films, and PET-MAD relaxed them, and then, with every mass set to 25 u, melted the middle of the stack at 5000 K, held it at 3200 K for 4.5 ps, cooled it to 1400 K in 9 ps and then to 100 K, and relaxed it. r²SCAN at 500 eV (PAW, Γ point, dipole correction) then relaxed it for up to 12 steps, towards 0.12 eV/Å. Atoms tagged 0 stayed where the potentials put them, and those tagged 2 moved as one body. The undoped stacks' and crystalline oxides' values were calculated beforehand in the DFT code, with the same PAW files. A threshold shift is the vacuum step of a blank, which is the same stack with a layer of HfO₂, less this stack's.", "check_against_measurements": "This method missed its check: for six elements, differences between mean shifts were 0.32 V off, where 0.25 was allowed and predicting no change gives 0.44. That supports a large change's direction, and not its size. The other quantities are unchecked. No measured shift was compared for Pb. No measured shift was compared for V.", "limits": "There is no silicon channel, gate metal or fixed charge, and the layer was put at the interface by hand. The potentials have no explicit long-range electrostatics. PET-MAD's energies favour large dipoles more than r²SCAN's do, so it probably exaggerates differences between layers. The slab's free faces can set its gap. The melt's height is fixed by an assumed volume for each oxide, which the added thickness mostly repeats.", "note": "This is one small glass. Its step scatters from glass to glass by 0.6 to 1.2 V, depending on the layer, so only the mean of many is a prediction. A state's shares are as the DFT code divides it among the atoms, and another division would give other shares.", "zero_of_the_shifts": "The blank only adds HfO₂ to HfO₂, which should shift nothing, yet its vacuum step lies 0.26 ± 0.05 V from that of the stack with no layer, for an unknown cause. So the zero of these shifts is unsure by about that much, and those from the blank were mostly more negative than the measured ones.", "threshold_shift_of_all_cells_V": {"mean": -0.784, "standard_error": 0.07, "cells": 127, "mean_from_the_stack_with_no_layer": -0.523}, "r2SCAN": {"vacuum_step_hafnia_less_silica_eV": -1.314, "slab_gap_eV": 3.04, "highest_filled_state_shares": {"O": 0.7, "Si": 0.01, "Hf": 0.01, "V": 0.02, "Pb": 0.26}, "lowest_empty_state_shares": {"O": 0.3, "Si": 0.0, "Hf": 0.03, "V": 0.63, "Pb": 0.04}, "threshold_shift_V": -0.366, "largest_force_left_eV_per_angstrom": 0.383, "dopants": {"Pb": {"effective_coordination_number": 3.22, "oxygen_bond_angstrom": 2.329, "share_of_its_oxygens_on_Si": 0.36, "share_of_its_oxygens_on_Hf": 0.36}, "V": {"effective_coordination_number": 3.92, "oxygen_bond_angstrom": 1.711, "share_of_its_oxygens_on_Si": 0.0, "share_of_its_oxygens_on_Hf": 0.5}}, "Si_O_Si_bridges": 46, "oxygens_on_one_Si": 4, "O_O_bonds": 0}, "structure_from_the_learned_potentials": {"cell_angstrom": [10.5, 10.5, 30.0], "elements": "O O Si O O Si O Si Si O O O Si O O O O O O O O O O Si O O O O O Si Si O Si Si O O O O Si O O O O Si Si O Si Si Si O O Si Si O Si O O O Si O O O Si O Si O O Si O O O Si O O Hf O O O Hf O Hf O O O O O O Hf O O Hf O O O O O Hf O Hf O Hf O Hf O Hf Hf O Hf Hf Hf O Hf O O Hf O O Hf O Hf O Hf O O O O O O O O Hf Hf O Hf O O O O Hf O Hf O O O O V O Pb O Pb V Pb Pb Pb O O O O O O O O Pb", "tags": "1011100100000111101111000110011001011110001000101000001011010010000110101212212112111221121111211222112222122221212121221122122111121112222112121111111111111111111", "positions_angstrom": [[6.726, 7.673, 11.442], [4.267, 9.809, 8.867], [2.102, 1.386, 11.781], [4.275, 4.135, 17.407], [0.53, 1.73, 11.795], [1.011, 0.326, 6.82], [6.202, 9.382, 6.947], [7.718, 0.158, 11.997], [4.406, 6.244, 7.288], [1.91, 1.123, 5.718], [3.037, 5.492, 7.679], [6.726, 3.792, 5.259], [10.164, 8.204, 6.707], [1.28, 6.55, 9.811], [8.803, 0.875, 12.958], [2.41, 10.475, 12.614], [8.77, 3.143, 11.664], [7.624, 4.59, 7.677], [2.325, 9.058, 10.452], [6.591, 9.862, 12.888], [2.898, 2.653, 12.479], [2.678, 1.1, 10.274], [8.337, 10.475, 7.937], [10.288, 6.881, 9.248], [7.386, 8.302, 8.986], [1.747, 4.015, 9.413], [8.448, 9.583, 11.04], [5.408, 3.419, 7.541], [9.9, 5.67, 8.243], [2.746, 8.937, 12.021], [5.849, 8.362, 12.643], [10.489, 1.35, 7.525], [3.357, 1.663, 6.245], [1.79, 5.192, 10.543], [8.288, 2.269, 6.605], [0.851, 5.26, 11.896], [3.291, 5.0, 11.202], [2.62, 5.236, 13.705], [7.936, 8.139, 10.483], [9.252, 4.658, 5.755], [2.946, 2.609, 7.526], [0.332, 9.541, 6.094], [4.35, 8.743, 12.132], [2.288, 4.052, 7.854], [7.985, 3.82, 6.287], [8.599, 2.178, 9.241], [7.732, 2.659, 10.51], [4.647, 9.438, 7.326], [2.777, 10.211, 9.403], [0.233, 6.815, 6.072], [1.908, 10.267, 8.044], [6.268, 4.406, 8.53], [8.918, 1.454, 7.844], [4.84, 5.424, 5.923], [3.462, 4.23, 12.652], [10.433, 8.205, 8.321], [1.977, 7.67, 12.67], [6.63, 3.758, 9.983], [7.622, 9.087, 7.6], [9.194, 7.112, 10.422], [4.16, 0.255, 6.473], [5.475, 5.844, 8.497], [9.734, 2.238, 12.668], [4.175, 7.852, 7.079], [10.364, 5.351, 6.71], [8.543, 8.26, 6.548], [1.026, 4.237, 6.853], [1.342, 6.206, 13.174], [0.293, 6.479, 14.32], [4.233, 2.712, 5.329], [6.966, 1.346, 11.151], [5.255, 3.833, 5.944], [5.524, 2.011, 15.94], [6.662, 0.763, 24.681], [7.037, 2.472, 20.556], [6.665, 4.263, 24.691], [1.411, 0.761, 24.681], [0.268, 0.793, 21.032], [2.706, 9.504, 24.312], [0.41, 9.542, 19.066], [7.054, 6.018, 20.564], [9.432, 2.511, 22.922], [8.105, 0.743, 20.766], [10.073, 4.057, 17.106], [5.555, 4.188, 21.011], [9.104, 7.763, 24.733], [6.71, 6.01, 22.729], [4.22, 4.453, 19.514], [5.673, 5.993, 19.072], [6.707, 9.513, 22.724], [1.548, 5.9, 20.643], [5.567, 0.814, 21.055], [0.548, 2.461, 19.065], [5.591, 7.762, 21.02], [6.711, 2.52, 22.727], [2.798, 0.764, 20.901], [9.54, 4.264, 19.192], [1.459, 6.007, 22.729], [2.709, 2.507, 24.315], [6.663, 7.764, 24.682], [1.55, 9.621, 20.659], [8.438, 5.994, 19.016], [7.958, 9.51, 24.307], [4.179, 9.506, 22.922], [0.045, 0.761, 23.207], [7.959, 2.509, 24.311], [8.41, 9.502, 18.943], [7.959, 6.01, 24.314], [2.708, 6.005, 24.316], [0.044, 7.76, 23.208], [3.852, 7.757, 24.739], [7.028, 9.494, 20.559], [3.857, 4.256, 24.741], [8.078, 4.223, 20.764], [5.293, 7.758, 23.211], [0.544, 7.746, 21.0], [4.181, 6.008, 22.928], [9.57, 0.718, 19.206], [1.41, 7.757, 24.684], [0.048, 4.26, 23.212], [1.757, 9.221, 16.017], [4.239, 0.648, 19.468], [9.103, 0.758, 24.732], [9.43, 9.511, 22.916], [2.786, 4.294, 20.965], [3.851, 0.752, 24.734], [1.461, 2.517, 22.728], [3.421, 0.332, 17.576], [0.42, 5.944, 19.033], [5.773, 2.327, 18.866], [4.597, 7.778, 19.105], [5.298, 4.26, 23.215], [4.079, 8.061, 17.139], [1.77, 2.518, 20.657], [0.258, 4.245, 20.998], [4.184, 2.51, 22.928], [1.457, 9.508, 22.725], [9.107, 4.258, 24.735], [5.293, 0.758, 23.209], [8.164, 7.767, 20.766], [9.6, 7.772, 19.15], [1.414, 4.26, 24.69], [10.007, 0.885, 17.101], [9.431, 6.01, 22.925], [6.901, 4.112, 16.887], [5.643, 3.105, 17.215], [10.127, 2.875, 14.064], [4.949, 1.238, 13.897], [5.871, 7.462, 13.934], [8.718, 2.674, 15.874], [3.363, 9.508, 16.443], [10.013, 9.384, 15.761], [5.047, 5.757, 14.993], [0.848, 6.04, 16.48], [9.891, 7.663, 17.151], [4.194, 9.97, 15.059], [3.168, 6.283, 19.487], [4.901, 4.131, 13.33], [3.238, 9.1, 19.784], [5.667, 9.584, 19.055], [3.296, 2.555, 19.273], [8.461, 2.485, 18.974], [1.336, 2.302, 16.987]]}, "structure_after_r2SCAN": {"cell_angstrom": [10.5, 10.5, 30.0], "elements": "O O Si O O Si O Si Si O O O Si O O O O O O O O O O Si O O O O O Si Si O Si Si O O O O Si O O O O Si Si O Si Si Si O O Si Si O Si O O O Si O O O Si O Si O O Si O O O Si O O Hf O O O Hf O Hf O O O O O O Hf O O Hf O O O O O Hf O Hf O Hf O Hf O Hf Hf O Hf Hf Hf O Hf O O Hf O O Hf O Hf O Hf O O O O O O O O Hf Hf O Hf O O O O Hf O Hf O O O O V O Pb O Pb V Pb Pb Pb O O O O O O O O Pb", "tags": "1011100100000111101111000110011001011110001000101000001011010010000110101212212112111221121111211222112222122221212121221122122111121112222112121111111111111111111", "positions_angstrom": [[6.705, 7.612, 11.405], [4.267, 9.809, 8.867], [2.023, 1.325, 11.758], [3.977, 3.844, 17.053], [0.436, 1.604, 11.749], [1.011, 0.326, 6.82], [6.202, 9.382, 6.947], [7.638, 0.116, 11.952], [4.406, 6.244, 7.288], [1.91, 1.123, 5.718], [3.037, 5.492, 7.679], [6.726, 3.792, 5.259], [10.164, 8.204, 6.707], [1.287, 6.539, 9.787], [8.7, 0.818, 12.944], [2.368, 10.405, 12.577], [8.729, 3.095, 11.676], [7.624, 4.59, 7.677], [2.304, 9.014, 10.411], [6.486, 9.818, 12.805], [2.745, 2.608, 12.481], [2.648, 1.069, 10.27], [8.337, 10.475, 7.937], [10.288, 6.881, 9.248], [7.386, 8.302, 8.986], [1.73, 3.992, 9.399], [8.428, 9.541, 11.048], [5.408, 3.419, 7.541], [9.9, 5.67, 8.243], [2.704, 8.863, 11.982], [5.81, 8.266, 12.612], [10.489, 1.35, 7.525], [3.357, 1.663, 6.245], [1.759, 5.168, 10.522], [8.288, 2.269, 6.605], [0.74, 5.225, 11.811], [3.222, 4.958, 11.24], [2.423, 5.172, 13.687], [7.921, 8.104, 10.479], [9.252, 4.658, 5.755], [2.946, 2.609, 7.526], [0.332, 9.541, 6.094], [4.298, 8.608, 12.092], [2.288, 4.052, 7.854], [7.985, 3.82, 6.287], [8.599, 2.178, 9.241], [7.708, 2.637, 10.499], [4.647, 9.438, 7.326], [2.77, 10.188, 9.399], [0.233, 6.815, 6.072], [1.908, 10.267, 8.044], [6.268, 4.406, 8.53], [8.918, 1.454, 7.844], [4.84, 5.424, 5.923], [3.335, 4.174, 12.695], [10.433, 8.205, 8.321], [1.873, 7.625, 12.613], [6.625, 3.754, 9.978], [7.622, 9.087, 7.6], [9.191, 7.093, 10.42], [4.16, 0.255, 6.473], [5.475, 5.844, 8.497], [9.673, 2.145, 12.65], [4.175, 7.852, 7.079], [10.364, 5.351, 6.71], [8.543, 8.26, 6.548], [1.026, 4.237, 6.853], [1.227, 6.166, 13.088], [0.106, 6.465, 14.177], [4.233, 2.712, 5.329], [6.928, 1.306, 11.079], [5.255, 3.833, 5.944], [5.25, 1.539, 15.9], [6.488, 0.338, 24.389], [6.877, 2.099, 20.277], [6.491, 3.838, 24.399], [1.237, 0.336, 24.389], [0.076, 0.354, 20.725], [2.532, 9.079, 24.02], [0.219, 9.095, 18.746], [6.886, 5.6, 20.29], [9.258, 2.086, 22.63], [7.911, 0.325, 20.44], [9.822, 3.644, 16.882], [5.392, 3.826, 20.796], [8.929, 7.338, 24.441], [6.536, 5.585, 22.437], [4.104, 3.952, 19.238], [5.529, 5.551, 18.771], [6.533, 9.088, 22.432], [1.399, 5.453, 20.354], [5.378, 0.45, 20.694], [0.419, 2.052, 18.772], [5.411, 7.328, 20.727], [6.537, 2.095, 22.435], [2.582, 0.277, 20.668], [9.385, 3.823, 18.942], [1.285, 5.582, 22.437], [2.535, 2.082, 24.023], [6.489, 7.339, 24.39], [1.311, 9.163, 20.371], [8.279, 5.558, 18.753], [7.784, 9.085, 24.015], [4.005, 9.081, 22.63], [-0.129, 0.336, 22.915], [7.785, 2.084, 24.019], [8.214, 9.063, 18.627], [7.785, 5.585, 24.022], [2.533, 5.58, 24.024], [-0.13, 7.335, 22.916], [3.678, 7.332, 24.447], [6.86, 9.082, 20.249], [3.683, 3.831, 24.449], [7.933, 3.814, 20.523], [5.119, 7.333, 22.919], [0.348, 7.295, 20.7], [4.007, 5.583, 22.636], [9.389, 0.285, 18.858], [1.236, 7.332, 24.392], [-0.126, 3.836, 22.92], [1.581, 8.717, 15.692], [3.965, 0.073, 19.238], [8.929, 0.333, 24.44], [9.256, 9.086, 22.624], [2.628, 3.83, 20.643], [3.677, 0.327, 24.442], [1.287, 2.092, 22.436], [3.085, -0.15, 17.352], [0.288, 5.489, 18.728], [5.699, 2.541, 18.585], [4.414, 7.297, 18.837], [5.124, 3.835, 22.923], [3.903, 7.64, 16.872], [1.618, 2.06, 20.364], [0.11, 3.814, 20.726], [4.01, 2.085, 22.636], [1.283, 9.083, 22.433], [8.933, 3.833, 24.443], [5.119, 0.333, 22.917], [7.986, 7.36, 20.472], [9.406, 7.352, 18.835], [1.24, 3.835, 24.398], [9.789, 0.542, 16.829], [9.257, 5.585, 22.633], [6.557, 3.951, 16.168], [5.415, 2.933, 16.85], [10.084, 2.717, 14.067], [4.758, 0.971, 13.812], [5.918, 7.4, 13.914], [8.498, 2.226, 15.689], [3.143, 9.07, 16.178], [9.883, 8.514, 15.169], [5.076, 5.676, 15.036], [0.673, 5.443, 16.323], [9.716, 7.128, 16.851], [4.009, 9.628, 14.849], [3.021, 5.835, 19.224], [4.751, 4.048, 13.388], [3.042, 8.629, 19.548], [5.462, 9.14, 18.768], [3.219, 2.031, 19.03], [8.288, 2.075, 18.696], [1.138, 1.778, 16.636]]}, "run_times": ["melt and quench of 2 cells with the learned potential PET-MAD, 64 runs (163 atoms): 3,244 to 5,828 s each on 4 vCPUs (AMD EPYC, Intel Xeon).", "r²SCAN relaxation, 127 runs (163 atoms): 108 to 819 s each on 16 vCPUs (AMD EPYC, Intel Xeon).", "HSE06 single point, 4 runs (163 atoms): 756 to 891 s each on 16 vCPUs (AMD EPYC)."]}